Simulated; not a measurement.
{"subject": "A step of wet etching: the Si–Si bond of SiH(OH)₂–SiH₃, attacked in water by HF₂⁻ with NH₄⁺, with 3 further water molecules", "context": "The cluster is a free molecule that stands for one site of silicon, with no lattice to hold it. The etchant is met in buffered HF. Clusters and etchants are crossed systematically, so this needn't be a workable etch, and one step's rate isn't a film's etch rate.", "cluster_smiles": "O[SiH:1](O)[SiH3:2]", "etchant_smiles": "[F-:3].F.[NH4+]", "numbered_atoms": "1 is the centre, 2 leaves it, and 3 or an atom like it attacks. Protons on N, O, S and halogens are free to move, so the names are of the starting forms.", "total_charge": 0, "method": {"search": "A learned potential (OrbMol-v2), with a correction for the solvent that we fitted to DFT, searched at random for the complexes, intermediates and saddles, with protons passing directly or by way of the other molecules. It kept only paths on which the named etchant breaks the named bond, though a water may bind the centre too, and which leave the cluster's other bonds whole. So an attack by another of the molecules, on another bond or on a capping group may be faster. Most of that search ran on a quicker network that we taught to copy the potential, which then refined the lowest. All structures are closed shells, so no path by way of radicals, or of the solid's own electrons and holes, was searched.", "structures_and_vibrations": "B3LYP-D4 in PySCF, in a C-PCM continuum of water with SMD's radii (but at least 2 Å for metals), then converged the lowest candidates, followed each saddle downhill to both its ends by relaxations in short steps, and gave the vibrations, by differences of its forces. Its basis is def2-SVP on H to F, and def2-TZVP on heavier atoms without the main groups' f functions, with diffuse functions on N, chalcogens and halogens. Every structure, vibration and energy here is from DFT or beyond. ", "energies": "Final energies are single points by PySCF, in the def2-TZVPD basis with density fitting, in SMD's continuum of water at 25 °C, with SMD18's radii for Br and I and at least 2 Å for each metal. Elements past Kr have def2's scalar-relativistic core potentials, and there is no other relativity, no spin–orbit coupling and no counterpoise correction. The second continuum is C-PCM, with 1.2 times the van der Waals radii (1.32 Å for H, and at least 2.4 Å for metals) and no surface tensions. The values in a vacuum are on the same structures. There most ions with two or more negative charges don't bind their last electrons, which only the basis holds in. CCSD(T) is a composite estimate of its basis limit in a vacuum, with ωB97M-V's solvation energy added: Hartree–Fock in quadruple zeta, MP2's correlation extrapolated from triple and quadruple zeta (both by PySCF), and Psi4's DLPNO-CCSD(T) less its local MP2 in triple zeta, with its normal cut-offs, but for a tight one on pairs and looser ones on triples. The bases are jun-cc-pV(n+d)Z for H, B to F and Al to Cl, cc-pwCVnZ for the d block, and aug-cc-pwCVnZ less its highest diffuse shell for the heavier p block, with core potentials from Cu on. The d block's outer cores and the heavier p block's d shells are correlated, and other cores are frozen. On 14 small reactions of ours, the local approximation was 0.014 eV (0.6% of their mean size) from canonical CCSD(T) on average, and at most 0.04 eV (3%), and bound every complex a little too weakly.", "charges_and_bond_orders": "Charges, Wiberg's bond orders (both in intrinsic atomic orbitals) and frontier levels are ωB97M-V's in SMD. Atoms are numbered by their lines in that point's own structure, and angles are in degrees.", "free_energies": "A free energy adds to each method's energy the zero-point and thermal terms of a rigid rotor and harmonic oscillator, with Grimme's free-rotor entropy for soft modes, at 1 mol/L. Each state is the lowest arrangement that was found for it, with no symmetry number or entropy of conformers, so values are for one bond. Changes of conformer and of hydrogen bonds, the moves of protons away from an intermediate's centre or within the reactants' and products' complexes, and a metal's uptake of water are all taken to be fast.", "barriers_and_rates": "The barrier is the largest rise in free energy along the path, from the separate reactants, their complex, or any intermediate that is reached before that rise's top. B3LYP-D4, with estimated thermal terms, judges which minima off the path are so reached. But where such a minimum seemed deep enough to raise the barrier, and its way in lay within about 30 kJ/mol of that top, ωB97M-V at 25 °C settles it for all methods. Every method's barrier is along the path that is lowest by ωB97M-V, which needn't be its own lowest. Rates are Eyring's, with no tunnelling or recrossing. The continuum is that of pure water at 25 °C at every temperature, which is a rough stand-in for a hot or concentrated bath, and its own entropy is counted in the energy. Bringing molecules together costs a gas's entropy here, so a barrier from the separate reactants probably grows too fast with temperature, by roughly 15 kJ/mol in 100 K, and these rates give no reliable activation energy."}, "known_errors": "These calculations missed their check against measurements, in every method. On 31 measured rates of molecules in water, ωB97M-V's barriers are 13 kJ/mol (17%) off on average, which is over a hundredfold in rate. It orders 49 of 53 clearly different pairs of molecules' rates rightly, but its differences are about as far off as the measured ones are large. Against 19 etch rates of Si, Ge and their compounds, each taken as one site's barrier, it's 27 kJ/mol (30%) off, and orders only 16 of 21 clear pairs rightly, so it doesn't predict selectivities. Its 22 activation energies are 30 kJ/mol (51%) too low on average. No molecule tested an oxidation, fluoride's attack on Si, or any bond of Si or Ge but Si–O, and nothing tested HfO₂, ZrO₂, a low-k film or any III–V compound but AlN. For Si–Si and Si–H bonds, ωB97M-V's barriers are 4 kJ/mol (5%) off on average against five etch rates of silicon, in baths with no oxidant. In our own tests, three new searches in place of the one, with an earlier and less thorough way of following them up, moved 102 barriers by 4 kJ/mol (6%) on average, 13 of them by over 10, and by at most 26. Converging and vibrating the structures again in a triple-zeta basis on every atom moved 21 smaller cases' barriers by 1.2 kJ/mol (1.4%) on average, and by at most 4. The forces leave out the grid's response. Adding it, on a finer grid, moved 34 structures' free energies by 0.3 kJ/mol on average (0.4% of a typical barrier), and by at most 3.", "separate_reactants": {"about": "The zero of every level is the cluster alone at 1 mol/L, and the etchant together with its waters at 1 mol/L, each in the continuum. That leaves out the coming together of HF₂⁻ and NH₄⁺ from a dilute bath, whose free energy is +11 kJ/mol by ωB97M-V at 1 mol/L, from three waters round each.", "cluster": {"centre": "Si2", "centre's_charge": 1.24, "centre's_neighbours": [{"atoms": "Si2–Si4", "group": "SiH₃, which leaves", "length_ang": 2.342, "bond_order": 0.96, "charge": 0.35}, {"atoms": "Si2–O1", "group": "OH", "length_ang": 1.658, "bond_order": 0.75, "charge": -0.92, "hydrogen_bonds_accepted": 0, "angle_from_the_leaving_atom": 106}, {"atoms": "Si2–O3", "group": "OH", "length_ang": 1.658, "bond_order": 0.75, "charge": -0.92, "hydrogen_bonds_accepted": 0, "angle_from_the_leaving_atom": 106}, {"atoms": "Si2–H6", "group": "H", "length_ang": 1.486, "bond_order": 0.87, "charge": -0.21, "angle_from_the_leaving_atom": 115}], "highest_filled_eV": -10.141, "lowest_empty_eV": 0.832}, "etchant_with_its_waters": {"molecules": "HF₂⁻ + NH₄⁺ + 3 H₂O", "highest_filled_eV": -11.541}}, "mechanism": "associative: the centre takes a new group, and the bond breaks afterwards", "lowest_path_found": [{"point": "the reactants' complex", "molecules": "Si₂H₆O₂ + HF₂⁻ + NH₄⁺ + 3 H₂O", "free_energy_at_25_C_kJ_per_mol": {"ωB97M-V": 15.2, "PBE0-D3(BJ)": 10.1, "r²SCAN-D4": 5.6, "LC-ωPBE-D3(BJ)": 18.8, "CCSD(T)": 18.7, "ωB97M-V in C-PCM": 15.0}, "energy_without_thermal_terms_by_ωB97M-V_kJ_per_mol": -52.7, "centre": "Si2", "centre's_charge": 1.21, "centre's_neighbours": [{"atoms": "Si2–Si4", "group": "SiH₃, which leaves", "length_ang": 2.349, "bond_order": 0.94, "charge": 0.33}, {"atoms": "Si2–O1", "group": "OH", "length_ang": 1.658, "bond_order": 0.76, "charge": -0.9, "hydrogen_bonds_accepted": 1, "angle_from_the_leaving_atom": 112}, {"atoms": "Si2–O3", "group": "OH", "length_ang": 1.656, "bond_order": 0.76, "charge": -0.91, "hydrogen_bonds_accepted": 1, "angle_from_the_leaving_atom": 105}, {"atoms": "Si2–H12", "group": "H", "length_ang": 1.484, "bond_order": 0.88, "charge": -0.18, "angle_from_the_leaving_atom": 114}]}, {"point": "saddle 1", "what": "Between the two ends of its descents, Si2–F6 forms.", "unstable_mode_per_cm": "71i", "that_mode_mostly_changes": ["Si2–F6"], "free_energy_at_25_C_kJ_per_mol": {"ωB97M-V": 47.0, "PBE0-D3(BJ)": 49.6, "r²SCAN-D4": 43.1, "LC-ωPBE-D3(BJ)": 51.2, "CCSD(T)": 54.3, "ωB97M-V in C-PCM": 47.9}, "energy_without_thermal_terms_by_ωB97M-V_kJ_per_mol": -15.8, "centre": "Si2", "centre's_charge": 1.21, "centre's_neighbours": [{"atoms": "Si2–Si4", "group": "SiH₃, which leaves", "length_ang": 2.339, "bond_order": 0.93, "charge": 0.33}, {"atoms": "Si2–O1", "group": "OH", "length_ang": 1.714, "bond_order": 0.64, "charge": -0.9, "hydrogen_bonds_accepted": 1, "angle_from_the_leaving_atom": 106}, {"atoms": "Si2–O3", "group": "OH", "length_ang": 1.673, "bond_order": 0.72, "charge": -0.91, "hydrogen_bonds_accepted": 1, "angle_from_the_leaving_atom": 115}, {"atoms": "Si2–F6", "group": "F", "length_ang": 2.241, "bond_order": 0.19, "charge": -0.65, "hydrogen_bonds_accepted": 2, "angle_from_the_leaving_atom": 78}, {"atoms": "Si2–H12", "group": "H", "length_ang": 1.475, "bond_order": 0.87, "charge": -0.2, "angle_from_the_leaving_atom": 120}]}, {"point": "intermediate 1", "what": "an adduct", "molecules": "Si₂H₆O₂F⁻ + HF + NH₄⁺ + 3 H₂O", "free_energy_at_25_C_kJ_per_mol": {"ωB97M-V": 38.1, "PBE0-D3(BJ)": 35.4, "r²SCAN-D4": 29.1, "LC-ωPBE-D3(BJ)": 39.9, "CCSD(T)": 45.6, "ωB97M-V in C-PCM": 36.8}, "energy_without_thermal_terms_by_ωB97M-V_kJ_per_mol": -26.5, "centre": "Si2", "centre's_charge": 1.28, "centre's_neighbours": [{"atoms": "Si2–Si4", "group": "SiH₃, which leaves", "length_ang": 2.362, "bond_order": 0.9, "charge": 0.27}, {"atoms": "Si2–O1", "group": "OH", "length_ang": 1.724, "bond_order": 0.62, "charge": -0.85, "hydrogen_bonds_accepted": 2, "angle_from_the_leaving_atom": 116}, {"atoms": "Si2–O3", "group": "OH", "length_ang": 1.774, "bond_order": 0.56, "charge": -0.89, "hydrogen_bonds_accepted": 1, "angle_from_the_leaving_atom": 95}, {"atoms": "Si2–F5", "group": "F", "length_ang": 1.791, "bond_order": 0.42, "charge": -0.69, "hydrogen_bonds_accepted": 0, "angle_from_the_leaving_atom": 87}, {"atoms": "Si2–H12", "group": "H", "length_ang": 1.487, "bond_order": 0.85, "charge": -0.23, "angle_from_the_leaving_atom": 126}]}, {"point": "saddle 2", "what": "Between the two ends of its descents, Si2–Si4 breaks.", "unstable_mode_per_cm": "116i", "that_mode_mostly_changes": ["Si2–Si4"], "free_energy_at_25_C_kJ_per_mol": {"ωB97M-V": 58.9, "PBE0-D3(BJ)": 59.9, "r²SCAN-D4": 55.5, "LC-ωPBE-D3(BJ)": 78.4, "CCSD(T)": 66.7, "ωB97M-V in C-PCM": 56.9}, "energy_without_thermal_terms_by_ωB97M-V_kJ_per_mol": 1.1, "centre": "Si2", "centre's_charge": 1.63, "centre's_neighbours": [{"atoms": "Si2–Si4", "group": "SiH₃, which leaves", "length_ang": 3.174, "bond_order": 0.27, "charge": -0.23}, {"atoms": "Si2–O1", "group": "OH", "length_ang": 1.661, "bond_order": 0.71, "charge": -0.88, "hydrogen_bonds_accepted": 1, "angle_from_the_leaving_atom": 82}, {"atoms": "Si2–O3", "group": "OH", "length_ang": 1.641, "bond_order": 0.75, "charge": -0.9, "hydrogen_bonds_accepted": 1, "angle_from_the_leaving_atom": 86}, {"atoms": "Si2–F5", "group": "F", "length_ang": 1.646, "bond_order": 0.56, "charge": -0.62, "hydrogen_bonds_accepted": 0, "angle_from_the_leaving_atom": 176}, {"atoms": "Si2–H12", "group": "H", "length_ang": 1.464, "bond_order": 0.84, "charge": -0.2, "angle_from_the_leaving_atom": 76}]}, {"point": "intermediate 2", "what": "an intermediate with the bond broken and a new group on the centre", "molecules": "SiH₃O₂F + SiH₃⁻ + HF + NH₄⁺ + 3 H₂O", "free_energy_at_25_C_kJ_per_mol": {"ωB97M-V": 40.7, "PBE0-D3(BJ)": 40.6, "r²SCAN-D4": 33.4, "LC-ωPBE-D3(BJ)": 62.0, "CCSD(T)": 48.2, "ωB97M-V in C-PCM": 39.7}, "energy_without_thermal_terms_by_ωB97M-V_kJ_per_mol": -16.6, "centre": "Si2", "centre's_charge": 1.72, "centre's_neighbours": [{"atoms": "Si2–Si4", "group": "SiH₃, which leaves", "length_ang": 4.171, "bond_order": 0, "charge": -0.2}, {"atoms": "Si2–O1", "group": "OH", "length_ang": 1.623, "bond_order": 0.8, "charge": -0.92, "hydrogen_bonds_accepted": 1, "angle_from_the_leaving_atom": 43}, {"atoms": "Si2–O3", "group": "OH", "length_ang": 1.632, "bond_order": 0.78, "charge": -0.92, "hydrogen_bonds_accepted": 1, "angle_from_the_leaving_atom": 93}, {"atoms": "Si2–F5", "group": "F", "length_ang": 1.623, "bond_order": 0.61, "charge": -0.59, "hydrogen_bonds_accepted": 0, "angle_from_the_leaving_atom": 81}, {"atoms": "Si2–H12", "group": "H", "length_ang": 1.465, "bond_order": 0.87, "charge": -0.2, "angle_from_the_leaving_atom": 153}]}, {"point": "saddle 3", "what": "Between the two ends of its descents, H11 moves from O1 to Si4, H17 moves from F6 to O10 and H27 moves from O10 to O1.", "unstable_mode_per_cm": "417i", "that_mode_mostly_changes": ["Si4–H11", "O1–H11"], "free_energy_at_25_C_kJ_per_mol": {"ωB97M-V": 37.6, "PBE0-D3(BJ)": 33.6, "r²SCAN-D4": 23.3, "LC-ωPBE-D3(BJ)": 54.0, "CCSD(T)": 46.3, "ωB97M-V in C-PCM": 37.2}, "energy_without_thermal_terms_by_ωB97M-V_kJ_per_mol": -8.0, "note": "By ωB97M-V, with the thermal terms, it lies under a neighbouring minimum, and so is no barrier from that side.", "centre": "Si2", "centre's_charge": 1.71, "centre's_neighbours": [{"atoms": "Si2–Si4", "group": "SiH₃, which leaves", "length_ang": 4.118, "bond_order": 0, "charge": -0.12}, {"atoms": "Si2–O1", "group": "OH", "length_ang": 1.615, "bond_order": 0.83, "charge": -0.95, "hydrogen_bonds_accepted": 1, "angle_from_the_leaving_atom": 42}, {"atoms": "Si2–O3", "group": "OH", "length_ang": 1.638, "bond_order": 0.76, "charge": -0.91, "hydrogen_bonds_accepted": 1, "angle_from_the_leaving_atom": 94}, {"atoms": "Si2–F5", "group": "F", "length_ang": 1.626, "bond_order": 0.6, "charge": -0.6, "hydrogen_bonds_accepted": 0, "angle_from_the_leaving_atom": 81}, {"atoms": "Si2–H12", "group": "H", "length_ang": 1.467, "bond_order": 0.87, "charge": -0.2, "angle_from_the_leaving_atom": 153}], "other_changing_bonds": [{"atoms": "O1–H11", "length_ang": 1.127, "bond_order": 0.51}, {"atoms": "Si4–H11", "length_ang": 1.978, "bond_order": 0.4}, {"atoms": "F6–H17", "length_ang": 1.088, "bond_order": 0.46}, {"atoms": "O10–H17", "length_ang": 1.274, "bond_order": 0.36}]}, {"point": "the products' complex", "molecules": "SiH₃O₂F + SiH₄ + F⁻ + NH₄⁺ + 3 H₂O", "free_energy_at_25_C_kJ_per_mol": {"ωB97M-V": -119.0, "PBE0-D3(BJ)": -98.5, "r²SCAN-D4": -116.2, "LC-ωPBE-D3(BJ)": -103.6, "CCSD(T)": -116.9, "ωB97M-V in C-PCM": -112.7}, "energy_without_thermal_terms_by_ωB97M-V_kJ_per_mol": -171.0, "centre": "Si2", "centre's_charge": 1.72, "centre's_neighbours": [{"atoms": "Si2–Si4", "group": "SiH₄, which leaves", "length_ang": 4.393, "bond_order": 0, "charge": 0.57}, {"atoms": "Si2–O1", "group": "OH", "length_ang": 1.623, "bond_order": 0.81, "charge": -0.94, "hydrogen_bonds_accepted": 0}, {"atoms": "Si2–O3", "group": "OH", "length_ang": 1.618, "bond_order": 0.82, "charge": -0.95, "hydrogen_bonds_accepted": 0}, {"atoms": "Si2–F5", "group": "F", "length_ang": 1.632, "bond_order": 0.59, "charge": -0.59, "hydrogen_bonds_accepted": 0}, {"atoms": "Si2–H12", "group": "H", "length_ang": 1.464, "bond_order": 0.87, "charge": -0.2}], "imaginary_modes_counted_as_real_per_cm": ["23i"]}], "barrier": {"at_25_C_kJ_per_mol": {"ωB97M-V": 58.9, "PBE0-D3(BJ)": 59.9, "r²SCAN-D4": 55.5, "LC-ωPBE-D3(BJ)": 78.4, "CCSD(T)": 66.7, "ωB97M-V in C-PCM": 56.9}, "range_over_the_methods_kJ_per_mol": 22.9, "that_range_as_percent_of_ωB97M-V's_barrier": 39, "by_ωB97M-V_it_runs": "from the separate reactants to saddle 2", "its_parts_by_ωB97M-V_kJ_per_mol": {"energy_in_a_vacuum": 16.8, "the_continuum": -15.8, "zero_point_energy": 6.7, "thermal_enthalpy": -1.3, "minus_T_times_entropy": 52.5}, "the_same_rise_by_the_structures'_B3LYP-D4_kJ_per_mol": 74.1}, "rates": [{"celsius": 25, "barrier_by_ωB97M-V_kJ_per_mol": 58.9, "log10_of_the_rate_per_second_with_1_mol_per_L_of_etchant_with_its_parts_together": {"ωB97M-V": 2.5, "PBE0-D3(BJ)": 2.3, "r²SCAN-D4": 3.1, "LC-ωPBE-D3(BJ)": -0.9, "CCSD(T)": 1.1, "ωB97M-V in C-PCM": 2.8}}, {"celsius": 80, "barrier_by_ωB97M-V_kJ_per_mol": 69.2, "log10_of_the_rate_per_second_with_1_mol_per_L_of_etchant_with_its_parts_together": {"ωB97M-V": 2.6, "PBE0-D3(BJ)": 2.5, "r²SCAN-D4": 3.1, "LC-ωPBE-D3(BJ)": -0.2, "CCSD(T)": 1.5, "ωB97M-V in C-PCM": 2.9}}], "net_reaction": {"about": "That bond's reaction with the neutral reagent, between separate molecules in the continuum with no explicit water, each at 1 mol/L but for water, which is pure. Against eight measured equilibria, ωB97M-V's net reactions are 28 kJ/mol (109%) too favourable for the four in which HF replaces a borate's OH, and 6 (47%) off on average for the rest. Against the NBS tables (Wagman et al., J. Phys. Chem. Ref. Data 11, Suppl. 2, 1982), ωB97M-V in SMD hydrates a lone HF 14 kJ/mol (43%) too weakly, and a water 4 kJ/mol (16%) too strongly, which by itself makes the side with HF too high.", "smiles": "F + O[SiH](O)[SiH3] >> O[SiH](O)F + [SiH4]", "free_energy_at_25_C_kJ_per_mol": {"ωB97M-V": -168.2, "PBE0-D3(BJ)": -146.7, "r²SCAN-D4": -164.7, "LC-ωPBE-D3(BJ)": -153.0, "CCSD(T)": -164.0, "ωB97M-V in C-PCM": -169.7}, "energy_without_thermal_terms_by_ωB97M-V_kJ_per_mol": -161.4}, "starts_in_the_search": 8883, "series": ["Si–SiH₃, with H or OH on the centre, in which what changes is the number of OH groups on the centre", "SiH(OH)₂–SiH₃ with each etchant"], "structures_ang": {"the separate cluster": ["O -0.580 -1.739 -0.447", "Si -0.658 -0.163 0.062", "O -0.784 -0.036 1.710", "Si 1.394 0.815 -0.506", "H -1.400 -2.255 -0.507", "H -1.851 0.473 -0.554", "H -1.647 -0.178 2.130", "H 1.439 2.221 -0.027", "H 2.509 0.057 0.121", "H 1.578 0.806 -1.981"], "the reactants' complex": ["O 0.187 1.762 -0.291", "Si 0.502 1.703 1.336", "O 0.023 0.255 1.981", "Si 2.802 1.849 1.792", "F -1.649 -2.601 0.120", "F -2.327 -0.744 1.285", "N -1.393 -1.131 -2.289", "O -2.519 1.029 -0.823", "O 1.046 -1.981 0.528", "O 1.270 -0.333 -1.621", "H 0.633 1.071 -0.851", "H -0.296 2.821 1.898", "H -0.899 -0.069 1.800", "H 3.356 3.127 1.271", "H 3.059 1.787 3.256", "H 3.519 0.722 1.138", "H -1.994 -1.722 0.692", "H -1.723 -1.419 -3.215", "H -1.528 -1.890 -1.598", "H -1.920 -0.298 -1.940", "H -0.384 -0.886 -2.315", "H -2.606 0.442 -0.041", "H -1.634 1.434 -0.702", "H 0.166 -2.368 0.341", "H 0.837 -1.265 1.164", "H 1.328 -0.993 -0.879", "H 2.145 -0.305 -2.036"], "saddle 1": ["O -1.181 -1.963 1.242", "Si -0.522 -1.029 -0.035", "O -1.038 0.482 0.462", "Si -1.510 -1.812 -2.005", "F -1.522 2.729 -1.148", "F 0.667 0.057 -1.594", "N 1.083 1.114 2.300", "O 2.601 1.066 -0.094", "O -0.216 1.943 -2.994", "O 0.397 -1.413 3.463", "H -2.141 -1.926 1.371", "H 0.875 -1.375 0.285", "H -1.095 1.214 -0.183", "H -2.681 -2.700 -1.743", "H -0.535 -2.604 -2.804", "H -1.992 -0.688 -2.852", "H 0.171 1.134 -2.519", "H 1.040 0.210 2.819", "H 0.167 1.235 1.834", "H 1.272 1.889 2.942", "H 1.801 1.078 1.540", "H 1.915 0.672 -0.694", "H 3.361 0.468 -0.154", "H -0.773 1.596 -3.708", "H -0.996 2.436 -1.989", "H -0.206 -1.696 2.734", "H 1.059 -2.118 3.526"], "intermediate 1": ["O -0.130 1.653 0.374", "Si 1.547 1.302 0.189", "O 1.212 -0.211 -0.675", "Si 2.617 0.273 2.026", "F 1.917 2.862 0.988", "F -1.289 -2.535 -2.241", "N -1.810 -0.399 1.294", "O -0.294 -2.496 0.239", "O -1.948 1.554 -1.698", "O -0.395 -0.406 -2.685", "H -0.274 2.476 0.867", "H 2.219 1.825 -1.030", "H 0.857 -0.965 -0.166", "H 2.449 -1.210 2.093", "H 2.125 0.814 3.327", "H 4.090 0.523 2.008", "H 0.304 -0.294 -1.947", "H -1.227 0.422 1.006", "H -2.729 -0.344 0.844", "H -1.933 -0.405 2.311", "H -1.317 -1.271 0.987", "H -0.139 -3.361 0.646", "H -0.669 -2.670 -0.659", "H -1.933 2.384 -2.197", "H -1.300 1.681 -0.962", "H -1.065 0.298 -2.463", "H -0.884 -1.501 -2.478"], "saddle 2": ["O -0.422 1.601 -1.487", "Si 1.120 1.369 -0.916", "O 1.337 0.167 0.179", "Si 0.004 3.082 1.512", "F 1.724 0.592 -2.236", "F -0.400 -2.324 -2.818", "N 1.634 -2.402 -0.938", "O -2.077 -1.585 0.754", "O -0.252 -0.207 2.321", "O -1.832 -0.752 -1.771", "H -0.921 2.143 -0.845", "H 2.031 2.514 -0.837", "H 0.783 0.089 0.998", "H -0.668 4.446 1.592", "H 1.306 3.448 2.213", "H -0.694 2.462 2.730", "H -1.051 -1.609 -2.356", "H 2.564 -2.518 -1.354", "H 1.572 -1.470 -0.468", "H 1.480 -3.148 -0.250", "H 0.906 -2.455 -1.682", "H -1.476 -1.093 1.360", "H -2.966 -1.459 1.119", "H -0.524 0.678 2.637", "H 0.139 -0.652 3.090", "H -1.948 -1.039 -0.819", "H -1.370 0.121 -1.727"], "intermediate 2": ["O 0.752 1.582 -1.143", "Si 2.007 0.559 -1.032", "O 1.757 -0.689 -0.010", "Si 0.052 3.267 1.467", "F 3.293 1.393 -0.497", "F -1.029 -1.441 -3.208", "N -0.073 -2.768 -0.882", "O -1.853 -1.165 0.656", "O 0.250 -0.257 2.173", "O -1.619 0.278 -1.647", "H 0.508 2.185 -0.307", "H 2.364 0.009 -2.342", "H 1.257 -0.536 0.839", "H -1.260 3.998 1.706", "H 0.997 4.321 2.022", "H 0.004 2.389 2.724", "H -1.294 -0.676 -2.550", "H -0.330 -2.538 -1.858", "H 0.100 -3.773 -0.780", "H -0.846 -2.455 -0.262", "H 0.768 -2.221 -0.620", "H -1.199 -0.828 1.313", "H -2.690 -1.276 1.132", "H 0.189 0.700 2.376", "H 0.486 -0.688 3.010", "H -1.782 -0.190 -0.788", "H -0.807 0.821 -1.492"], "saddle 3": ["O 0.249 1.692 -1.157", "Si 1.746 1.099 -1.028", "O 1.869 -0.179 -0.011", "Si -0.994 3.070 1.331", "F 2.717 2.270 -0.454", "F -0.675 -1.880 -2.955", "N 1.030 -2.744 -0.956", "O -1.736 -1.400 0.792", "O 0.334 -0.188 2.182", "O -1.641 -0.208 -1.596", "H -0.211 2.228 -0.278", "H 2.300 0.685 -2.322", "H 1.356 -0.169 0.844", "H -2.494 3.201 1.510", "H -0.562 4.452 1.780", "H -0.685 2.316 2.624", "H -1.128 -1.096 -2.352", "H 1.790 -3.366 -1.250", "H 1.420 -1.852 -0.585", "H 0.481 -3.206 -0.221", "H 0.410 -2.527 -1.767", "H -1.033 -1.001 1.355", "H -2.563 -1.247 1.273", "H 0.035 0.715 2.412", "H 0.683 -0.568 3.004", "H -1.719 -0.624 -0.689", "H -0.981 0.528 -1.486"], "the products' complex": ["O 2.323 1.059 -1.841", "Si 2.447 0.309 -0.407", "O 1.648 0.995 0.821", "Si 0.586 -2.858 2.003", "F 1.845 -1.196 -0.598", "F -0.893 0.873 0.867", "N -1.210 -0.713 -1.261", "O -0.152 1.494 -2.747", "O -1.215 2.944 -0.735", "O -1.920 -0.254 3.034", "H 1.424 1.256 -2.230", "H 3.866 0.182 -0.068", "H 0.642 0.958 0.871", "H -0.441 -2.643 0.958", "H 1.683 -3.696 1.458", "H 1.132 -1.560 2.462", "H -1.169 2.209 -0.070", "H -1.158 -0.172 -0.357", "H -0.894 -0.079 -2.022", "H -0.595 -1.532 -1.212", "H -2.170 -1.023 -1.440", "H -0.291 1.853 -3.636", "H -0.585 2.128 -2.112", "H -2.157 3.161 -0.813", "H -0.031 -3.564 3.155", "H -1.201 -0.305 3.680", "H -1.515 0.176 2.240"]}, "run_times": ["search by a learned potential (OrbMol-v2) plus a model of solvation (27 atoms): 865 s on 32 vCPUs (AMD EPYC).", "convergence of saddles, with the descents to their ends, by B3LYP-D4 in C-PCM water, in PySCF, 4 runs (27 atoms): 267 to 681 s each on 8 vCPUs (AMD EPYC).", "relaxation of the lowest candidates by B3LYP-D4 in C-PCM water, in PySCF, 5 runs (27 atoms): 313 to 622 s each on 8 vCPUs (AMD EPYC, Intel Xeon).", "vibrations by B3LYP-D4 in C-PCM water, in PySCF, 8 runs (17 to 27 atoms): 161 to 1,222 s each on 16 vCPUs (AMD EPYC, Intel Xeon).", "def2-TZVPD single points in PySCF, in four functionals in SMD water, and in ωB97M-V also in C-PCM and a vacuum, 14 runs (2 to 27 atoms): 11 to 1,532 s each on 4 vCPUs (AMD EPYC, Intel Xeon).", "search by a learned potential (OrbMol-v2) plus a model of solvation, 4 runs (2 to 10 atoms): 11 to 215 s each on 4 vCPUs (AMD EPYC).", "relaxation of the lowest candidates by B3LYP-D4 in C-PCM water, in PySCF, 5 runs (2 to 17 atoms): 12 to 150 s each on 4 vCPUs (AMD EPYC).", "vibrations by B3LYP-D4 in C-PCM water, in PySCF, 4 runs (2 to 10 atoms): 7 to 141 s each on 4 vCPUs (AMD EPYC).", "search by a learned potential (OrbMol-v2) plus a model of solvation (17 atoms): 483 s on 16 vCPUs (AMD EPYC)."]}